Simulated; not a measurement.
{"formula": "LaY4S6", "space_group": "Cmcm", "property": "orbital make-up of the electronic states", "method": {"name": "r²SCAN, with Löwdin's projections of the states", "program": "our DFT code", "known_error": "In our tests on 61 crystals, our DFT code and VASP agreed within 0.05 eV on a centre and 1 point on a share nine times in ten, but another choice of orbitals often changes a share by 10 to 60% of itself, and typically moves a centre by 0.1 eV, or by 0.3 for an early metal's d and 0.7 for a metal's p."}, "notes": ["Our DFT code projects the states on free atoms' orbitals, made orthogonal by Löwdin's method, and our own script averages over energy, so counts and shares are approximate.", "A shell's centre is the mean energy of the middle 80% of its filled states, over all its element's atoms, and its marks are the means around their 10% and 90% points. Its count includes its share of the bonds, so a formally empty shell has one too.", "Energies are from the Fermi level, and states are counted down to −12 eV, or −17 for La 5d, Y 4d and S 3p. A shell may have gaps between its marks, so its centre is a mean and needn't be a level. Weight in a distant band can pull a mark far out, and the centre too.", "Densities of states are of both spins, and are converged to about 5%, except beside narrow peaks and in dips. Those at the Fermi level are averaged over about 0.1 eV, so beside a steep edge they take in its tail.", "The rest of the states lies in shells that aren't named, such as most elements' outer s, or in no orbital, as between the atoms. Most metals' empty p shells aren't projected on, so their neighbours' counts and shares take in part of that weight.", "The d shells of La and Y are wide enough to take in part of the neighbours' states, so their weight in the filled states and at the Fermi level can be too high.", "The f shell of La is empty in the free atom, so its count is mixed in from other states, and its weight in the filled states and at the Fermi level depends much on the projection."], "structure": {"cell": {"a": 3.914, "b": 12.897, "c": 19.899}, "sites": [["La", "4c", 0, 0.1563, 0.25], ["Y", "8f", 0, 0.0927, 0.6261], ["Y", "8f", 0, 0.3604, 0.5401], ["S", "4a", 0, 0, 0], ["S", "4c", 0, 0.8187, 0.25], ["S", "8f", 0, 0.2684, 0.0885], ["S", "8f", 0, 0.4544, 0.664]], "relaxed_in": "r²SCAN", "starting_structure": "a calculated one from the Alexandria database"}, "values": {"filled_shells": {"La 5d": {"electrons_per_atom": 1.7, "centre_eV": null, "lower_mark_eV": null, "upper_mark_eV": -2.0}, "La 4f": {"electrons_per_atom": 0.2, "centre_eV": -3.04, "lower_mark_eV": -4.8, "upper_mark_eV": -0.2}, "Y 4d": {"electrons_per_atom": 2.0, "centre_eV": null, "lower_mark_eV": null, "upper_mark_eV": -0.3}, "S 3p": {"electrons_per_atom": 4.7, "centre_eV": -4.81, "lower_mark_eV": -6.1, "upper_mark_eV": -3.5}}, "states_at_the_fermi_level_per_eV_per_atom": 0.31, "mean_states_per_eV_per_atom_in_ranges_from_the_fermi_level": {"−1.5 to 0 eV": 0.18, "−0.3 to 0 eV": 0.3, "0 to 0.3 eV": 0.33, "0 to 1.5 eV": 0.85}, "shares_at_the_fermi_level_percent": {"Y 4d": 74, "S 3p": 9, "La 5d": 7, "La 4f": 4, "the rest": 7}, "states_at_the_fermi_level_per_eV_per_atom_of_its_element": {"La 5d": 0.23, "La 4f": 0.12, "Y 4d": 0.63, "S 3p": 0.053}}, "ground_state": {"method": "r²SCAN", "program": "our DFT code", "energy_above_hull_meV_per_atom": 14, "magnetic_order": "none"}, "notes_on_the_results": {"notes": ["Part of La 5d lies far down, among the s bands, which pull its lower mark down to −12.9 eV, and can pull its centre too, which comes out at −5.31 eV, so neither is given as a value.", "Part of Y 4d lies far down, among the s bands, which pull its lower mark down to −11.9 eV, and can pull its centre too, which comes out at −4.43 eV, so neither is given as a value.", "Within 1.5 eV of the Fermi level the density of states, per eV and atom and averaged over about 0.1 eV, is highest (3.18) at the upper end of that range. Within 1.5 eV of the Fermi level it is lowest (0.036) at the lower end of that range."]}, "run_times": {"this_property": ["Our DFT code, r²SCAN single point with density of states (22 atoms, 300 k-points, 1,296-point k-mesh for the density of states): 2.5 min on 16 vCPUs (AMD EPYC)."]}}